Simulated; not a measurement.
{"formula": "La5Al2Sn5", "space_group": "C2/m", "property": "relaxed structure and formation energy", "method": {"name": "r²SCAN", "program": "dft", "known_error": "On alloys and other crystals with few anions or none in our tests, it missed measured formation enthalpies by 0.05 eV per atom and volumes by 1.5% on average. Its competing phases and elements may have used any of our builds. Put on one zero, their energies agreed within 0.13 meV per atom in nine of ten, but about one magnetic run in fifty ended in another state."}, "notes": ["The values with spin–orbit coupling rest on a further run, with no atom moved. All the others leave it out.", "The hull is built from a list of measured and predicted phases of these elements, in the same method. Most of those were relaxed by a learned potential and then loosely by DFT, which in a few left the potential's cell as it was.", "The states at the Fermi level are averaged over about 0.1 eV.", "A label such as La1 counts that element's sites, in the structure's order.", "The formation energy is relative to double hcp La, fcc Al and grey Sn.", "Our list of phases has no other structure of this formula, so none was compared.", "r²SCAN puts grey tin, the reference for Sn, about 0.1 eV per atom too far below white tin, the metal (against the real difference in Mehl et al., arXiv:2010.07168). So a metal's formation energy can be about 0.1 eV too high for each Sn atom, as our fit to measured intermetallics also finds, with a wide scatter. That changes its energy above the hull only where elemental Sn is a competing phase."], "structure": {"cell": {"a": 16.416, "b": 4.558, "c": 12.559, "beta": 130.48}, "sites": [["La", "2a", 0, 0, 0], ["La", "4i", 0.1088, 0, 0.4231], ["La", "4i", 0.1978, 0, 0.827], ["Al", "4i", 0.3586, 0, 0.7419], ["Sn", "2d", 0, 0.5, 0.5], ["Sn", "4i", 0.2528, 0, 0.3161], ["Sn", "4i", 0.4358, 0, 0.1435]], "relaxed_in": "r²SCAN", "before_relaxation": {"source": "a calculated one from the Alexandria database", "space_group": "C2/m", "cell": {"a": 16.436, "b": 4.597, "c": 12.284, "beta": 130.14}, "sites": [["La", "2a", 0, 0, 0], ["La", "4i", 0.1095, 0, 0.4234], ["La", "4i", 0.1989, 0, 0.8292], ["Al", "4i", 0.3586, 0, 0.7448], ["Sn", "2d", 0, 0.5, 0.5], ["Sn", "4i", 0.2532, 0, 0.3158], ["Sn", "4i", 0.4373, 0, 0.148]]}}, "values": {"formation_energy_eV_per_atom": -0.774, "energy_above_hull_meV_per_atom": 29, "cohesive_energy_eV_per_atom": 4.37, "band_gap_eV": 0.0, "states_at_fermi_level_per_eV_per_atom": 0.44, "unenhanced_sommerfeld_coefficient_mJ_per_K2_per_mol_of_atoms": 1.05, "density_g_per_cm3": 6.24, "volume_Å3_per_atom": 29.78, "magnetic_order": "none", "formation_energy_with_spin_orbit_eV_per_atom": -0.778, "band_gap_with_spin_orbit_eV": 0.0, "states_at_fermi_level_with_spin_orbit_per_eV_per_atom": 0.44, "dimensions_of_bonding": 3, "is_polar": false, "nearest_neighbours_Å": {"Al–Sn": 2.68, "Sn–Sn": 3.1, "La–Sn": 3.3, "La–Al": 3.35}, "neighbours": {"La1": "4 Al at 3.36 Å and 6 Sn (2 at 3.40 and 4 at 3.47 Å)", "La2": "3 Al (2 at 3.35 and 1 at 3.39 Å), 7 Sn (2 at 3.38, 3 at 3.40 and 2 at 3.56 Å) and 1 La at 3.83 Å", "La3": "7 Sn (5 at 3.30 to 3.35 and 2 at 3.91 Å), 1 Al at 3.43 Å and 4 La (1 at 3.83, 2 at 4.17 and 1 at 4.27 Å)", "Al": "3 Sn (1 at 2.68 and 2 at 2.71 Å) and 6 La at 3.35 to 3.43 Å", "Sn1": "2 Sn at 3.10 Å and 8 La (4 at 3.40 and 4 at 3.91 Å) [2 more Sn at 3.88 Å]", "Sn2": "2 Al at 2.71 Å (115° apart), 1 Sn at 3.10 Å and 6 La (2 at 3.31, 2 at 3.38 and 2 at 3.40 Å)", "Sn3": "1 Al at 2.68 Å and 7 La at 3.30 to 3.56 Å"}, "lowest_mixture_of_other_formulas": [{"formula": "LaSn", "space_group": "Cmcm", "share_of_atoms": 0.5, "formation_energy_eV_per_atom": -0.919, "structure_is_from": "the Materials Project"}, {"formula": "LaAlSn", "space_group": "I4_1md", "share_of_atoms": 0.5, "formation_energy_eV_per_atom": -0.687, "structure_is_by_analogy": true}], "energy_above_that_mixture_meV_per_atom": 29}, "notes_on_the_results": {"notes": ["DFT reaches this structure both by itself and after a learned potential has taken the relaxation's first steps. No distortion of lower symmetry was looked for, except any that an order of spins or orbitals brings, so the crystal may be unstable against one.", "No lower state came from starting with parallel or opposed spins."]}, "run_times": {"relaxation_and_ground_state": ["The learned potential PET-MAD, first guess at the structure, which DFT may not use (12 atoms): 12 s on 4 vCPUs (AMD EPYC).", "r²SCAN single point, 4 runs (12 atoms): from 17 s (108 k-points, light settings) to 31 s (30 k-points, spin-polarised) on 4 vCPUs (AMD EPYC), summing to 96 s.", "r²SCAN single point, 9 runs: from 13 s (12 atoms, 108 k-points, spin-polarised, light settings) to 27 s (24 atoms, 60 k-points, spin-polarised, light settings) on 16 vCPUs (AMD EPYC), summing to 2.7 min.", "r²SCAN relaxation, 2 runs (12 atoms): 14 s (48 k-points, 5 steps) and 20 s (120 k-points, 7 steps) on 16 vCPUs (AMD EPYC).", "r²SCAN single point with band energies (12 atoms, 144 k-points, bands at 182 k-points): 19 s on 16 vCPUs (AMD EPYC).", "r²SCAN single point with density of states (12 atoms, 60 k-points, 480-point k-mesh for the density of states): 12 s on 16 vCPUs (AMD EPYC).", "r²SCAN+SOC single point with density of states (12 atoms, 60 k-points, 480-point k-mesh for the density of states): 35 s on 16 vCPUs (AMD EPYC).", "Together these used 78 vCPU-minutes."]}}